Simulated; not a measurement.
{"formula": "Ti2Pd8Au", "space_group": "C2/m", "property": "orbital make-up of the electronic states", "method": {"name": "r²SCAN, with Löwdin's projections of the states", "program": "our DFT code", "known_error": "In our tests on 61 crystals, our DFT code and VASP agreed within 0.05 eV on a centre and 1 point on a share nine times in ten, but another choice of orbitals often changes a share by 10 to 60% of itself, and typically moves a centre by 0.1 eV, or by 0.3 for an early metal's d and 0.7 for a metal's p."}, "notes": ["Our DFT code projects the states on free atoms' orbitals, made orthogonal by Löwdin's method, and our own script averages over energy, so counts and shares are approximate.", "A shell's centre is the mean energy of the middle 80% of its filled states, over all its element's atoms, and its marks are the means around their 10% and 90% points. Its count includes its share of the bonds, so a formally empty shell has one too.", "Energies are from the Fermi level, and states are counted down to −12 eV, or −17 for Ti 3d. A shell may have gaps between its marks, so its centre is a mean and needn't be a level. Weight in a distant band can pull a mark far out, and the centre too.", "Densities of states are of both spins, and are converged to about 5%, except beside narrow peaks and in dips. Those at the Fermi level are averaged over about 0.1 eV, so beside a steep edge they take in its tail.", "The rest of the states lies in shells that aren't named, such as most elements' outer s, or in no orbital, as between the atoms. Most metals' empty p shells aren't projected on, so their neighbours' counts and shares take in part of that weight.", "These states are calculated without spin–orbit coupling, which would split Au 5d."], "values": {"filled_shells": {"Ti 3d": {"electrons_per_atom": 2.6, "centre_eV": -2.77, "lower_mark_eV": -4.9, "upper_mark_eV": -0.4}, "Pd 4d": {"electrons_per_atom": 9.3, "centre_eV": -3.1, "lower_mark_eV": -5.1, "upper_mark_eV": -1.2}, "Au 5d": {"electrons_per_atom": 9.7, "centre_eV": -4.28, "lower_mark_eV": -5.6, "upper_mark_eV": -1.8}}, "states_at_the_fermi_level_per_eV_per_atom": 0.58, "mean_states_per_eV_per_atom_in_ranges_from_the_fermi_level": {"−1.5 to 0 eV": 0.89, "−0.3 to 0 eV": 0.52, "0 to 0.3 eV": 0.6, "0 to 1.5 eV": 0.75}, "shares_at_the_fermi_level_percent": {"Pd 4d": 36, "Ti 3d": 35, "Au 5d": 3, "the rest": 26}, "states_at_the_fermi_level_per_eV_per_atom_of_its_element": {"Ti 3d": 1.13, "Pd 4d": 0.29, "Au 5d": 0.17}}, "structure": {"cell": {"a": 14.043, "b": 3.938, "c": 6.353, "beta": 107.27}, "sites": [["Ti", "4i", 0.2811, 0, 0.3359], ["Pd", "4i", 0.1004, 0, 0.4602], ["Pd", "4i", 0.1804, 0, 0.9121], ["Pd", "4i", 0.3501, 0, 0.7879], ["Pd", "4i", 0.4544, 0, 0.2755], ["Au", "2a", 0, 0, 0]], "relaxed_in": "r²SCAN", "starting_structure": "a calculated one from the Alexandria database"}, "ground_state": {"method": "r²SCAN", "program": "our DFT code", "energy_above_hull_meV_per_atom": 64, "magnetic_order": "none"}, "notes_on_the_results": {"notes": ["Within 1.5 eV of the Fermi level the density of states, per eV and atom and averaged over about 0.1 eV, is highest (1.48) at −1.45 eV. Within 1.5 eV of the Fermi level it is lowest (0.47) at −0.45 eV."]}, "run_times": {"this_property": ["Our DFT code, r²SCAN single point with density of states (11 atoms, 486 k-points, 3,179-point k-mesh for the density of states): 69 s on 16 vCPUs (AMD EPYC)."]}}